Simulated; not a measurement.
{"formula": "Ni3Pt", "space_group": "I4/mmm", "property": "Bader charges", "method": {"name": "r²SCAN, with Bader's analysis of the density", "program": "our DFT code", "known_error": "In our tests on over 100 crystals, our DFT code's and VASP's mean charges of an element differed by 0.01 e in the median, and by about 0.3 e at most, in perchlorates, where our DFT code's match a calculation with all the electrons."}, "notes": ["A Bader charge is not an oxidation state: in a salt it's usually smaller, and in an alloy it also counts how the atoms share the space.", "Our own script averages the atoms' charges, and gives any maximum of the density on a bond between two like atoms of a non-metal or metalloid to those atoms.", "Electrons between the atoms, as in an electride, count as an atom's unless the density has a maximum there.", "The values leave out spin–orbit coupling.", "The remaining notes are on the crystal's structure and ground state.", "r²SCAN can give a metal moments that are too large, or that the real one lacks, and can choose the wrong order."], "structure": {"cell": {"a": 3.627, "c": 14.441}, "sites": [["Ni", "4c", 0, 0.5, 0], ["Ni", "4d", 0, 0.5, 0.25], ["Ni", "4e", 0, 0, 0.1249], ["Pt", "4e", 0, 0, 0.3748]], "relaxed_in": "r²SCAN", "starting_structure": "a calculated one from the Alexandria database"}, "values": {"mean_charges_e": {"Ni": 0.23, "Pt": -0.69}, "mean_basin_volumes_Å3": {"Ni": 10.3, "Pt": 16.7}}, "ground_state": {"method": "r²SCAN", "program": "our DFT code", "energy_above_hull_meV_per_atom": 0, "magnetic_order": "ferromagnetic"}, "run_times": {"this_property": ["Our DFT code, r²SCAN single point with Bader charges (8 atoms, 1,125 k-points, spin-polarised): 71 s on 4 vCPUs (AMD EPYC)."]}}